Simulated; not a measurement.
{"formula": "ZrCo4Au", "space_group": "F-43m", "property": "orbital make-up of the electronic states", "method": {"name": "r²SCAN, with Löwdin's projections of the states", "program": "our DFT code", "known_error": "In our tests on 61 crystals, our DFT code and VASP agreed within 0.05 eV on a centre and 1 point on a share nine times in ten, but another choice of orbitals often changes a share by 10 to 60% of itself, and typically moves a centre by 0.1 eV, or by 0.3 for an early metal's d and 0.7 for a metal's p."}, "notes": ["Our DFT code projects the states on free atoms' orbitals, made orthogonal by Löwdin's method, and our own script averages over energy, so counts and shares are approximate.", "A shell's centre is the mean energy of the middle 80% of its filled states, over all its element's atoms, and its marks are the means around their 10% and 90% points. Its count includes its share of the bonds, so a formally empty shell has one too.", "Energies are from the Fermi level, and states are counted down to −12 eV, or −17 for Zr 4d. A shell may have gaps between its marks, so its centre is a mean and needn't be a level. Weight in a distant band can pull a mark far out, and the centre too.", "Densities of states are of both spins, and are converged to about 5%, except beside narrow peaks and in dips. Those at the Fermi level are averaged over about 0.1 eV, so beside a steep edge they take in its tail.", "The rest of the states lies in shells that aren't named, such as most elements' outer s, or in no orbital, as between the atoms. Most metals' empty p shells aren't projected on, so their neighbours' counts and shares take in part of that weight.", "These states are calculated without spin–orbit coupling, which would split Au 5d.", "The remaining notes are on the crystal's structure and ground state.", "r²SCAN puts the magnetic metals Cr, Fe and Co too low in energy beside many of their compounds, so one that has been made can seem unstable, most of all where that element is among its competing phases.", "r²SCAN can give a metal moments that are too large, or that the real one lacks, and can choose the wrong order."], "values": {"filled_shells": {"Zr 4d": {"electrons_per_atom": 3.3, "centre_eV": -2.8, "lower_mark_eV": -6.1, "upper_mark_eV": -0.5}, "Co 3d": {"electrons_per_atom": 7.7, "centre_eV": -2.78, "lower_mark_eV": -4.8, "upper_mark_eV": -0.9}, "Au 5d": {"electrons_per_atom": 9.6, "centre_eV": -5.27, "lower_mark_eV": -6.2, "upper_mark_eV": -2.7}}, "states_at_the_fermi_level_per_eV_per_atom": 1.01, "mean_states_per_eV_per_atom_in_ranges_from_the_fermi_level": {"−1.5 to 0 eV": 0.8, "−0.3 to 0 eV": 0.89, "0 to 0.3 eV": 1.27, "0 to 1.5 eV": 0.9}, "shares_at_the_fermi_level_percent": {"Co 3d": 74, "Zr 4d": 11, "Au 5d": 2, "the rest": 12}, "states_at_the_fermi_level_per_eV_per_atom_of_its_element": {"Zr 4d": 0.69, "Co 3d": 1.13, "Au 5d": 0.12}}, "structure": {"cell": {"a": 6.857}, "sites": [["Zr", "4a", 0, 0, 0], ["Co", "16e", 0.6258, 0.6258, 0.6258], ["Au", "4c", 0.25, 0.25, 0.25]], "relaxed_in": "r²SCAN", "starting_structure": "a calculated one from the Alexandria database"}, "ground_state": {"method": "r²SCAN", "program": "our DFT code", "energy_above_hull_meV_per_atom": 46, "magnetic_order": "ferromagnetic"}, "notes_on_the_results": {"notes": ["Within 1.5 eV of the Fermi level the density of states, per eV and atom and averaged over about 0.1 eV, is highest (1.51) at +0.60 eV. It stays above half of that from +0.48 to +0.93 eV. Within 1.5 eV of the Fermi level it is lowest (0.27) at +1.10 eV."]}, "run_times": {"this_property": ["Our DFT code, r²SCAN single point with density of states (6 atoms, 9×9×9 k-mesh, 17×17×17 k-mesh for the density of states, spin-polarised): 93 s on 4 vCPUs (AMD EPYC)."]}}